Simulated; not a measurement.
{"formula": "Zn2P2S6", "space_group": "C2/m", "property": "the gap in a hybrid made for molecules, with unscreened exchange at long range", "method": {"name": "a long-range corrected hybrid, starting from the crystal as relaxed in r²SCAN+rVV10", "program": "dft", "settings": {"hybrid": "LC-wPBE"}, "run_in": "LC-ωPBE", "as_run": ["The DFT code calculated the crystal as relaxed in r²SCAN+rVV10, with no atom moved, in LC-ωPBE, which has no exact exchange at short range and 100% at long range, on PBE."], "in_general": "CAM-B3LYP (Yanai et al., 2004) and LC-ωPBE (Vydrov and Scuseria, 2006) lack a crystal's screening. Spin–orbit coupling and zero-point motion are left out. Allowing for those, in our tests CAM-B3LYP's gaps were 1 to 3 eV too wide in semiconductors and main-group oxides, and LC-ωPBE's 4 to 5, reaching 5 and 7 with partly filled d shells. CAM-B3LYP was within about 1 eV in alkali halides and alkaline-earth fluorides. The DFT code gives the levels and the moments. Our own scripts find the band edges, taking levels between the k-mesh's points from a like hybrid of shorter range."}, "notes": ["The DFT code calculated the crystal as relaxed in r²SCAN+rVV10, with no atom moved, in LC-ωPBE, which has no exact exchange at short range and 100% at long range, on PBE."], "structure": {"cell": {"a": 5.946, "b": 10.297, "c": 6.758, "beta": 106.93}, "sites": [["Zn", "4g", 0, 0.1674, 0], ["P", "4i", 0.4434, 0, 0.8303], ["S", "4i", 0.2505, 0, 0.2462], ["S", "8j", 0.2474, 0.3345, 0.2474]], "relaxed_in": "r²SCAN+rVV10", "starting_structure": "a calculated one from the Materials Project"}, "values": {"band_gap_by_LC-ωPBE_in_eV": 8.23}, "notes_on_the_results": {"notes": ["Band gap (LC-ωPBE): 8.23 eV, indirect, from a point near k = (0.33, 1, −0.4) to Γ. The least direct gap is 8.57 eV, at a point near k = (0.27, 1, −0.32). r²SCAN+rVV10's own gap is 2.51 eV, and its least direct gap is 2.82 eV. Here k is in the reciprocal axes of the conventional cell."]}, "run_times": {"this_calculation": ["LC-ωPBE single point (10 atoms, 48 k-points): 30 s on 16 vCPUs (AMD EPYC).", "The DFT code, double-range-separated hybrid single point with band energies (10 atoms, 48 k-points, bands at 8 k-points): 92 s on 16 vCPUs (AMD EPYC).", "Together these used 33 vCPU-minutes."]}}